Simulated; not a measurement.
{"property": "adsorption energy", "adsorbate": "TiCl4", "adsorbate_name": "titanium tetrachloride", "adsorbate_formula": "Cl4Ti", "surface": "bare tetragonal W₂N(001), of the β-Mo₂N type", "series": ["Adsorption of the compounds MCl4 on bare tetragonal W₂N(001), of the β-Mo₂N type, changing the central atom M", "Adsorption of TiCl4 on the bare (100) faces of cubic nitrides and carbides, changing the compound"], "definition": "The energy of the slab with one adsorbate, less those of the relaxed clean slab and the free adsorbate, so that a negative one means binding. It has no zero-point, thermal or spin–orbit term.", "method": "Plane-wave PAW DFT, with a dipole correction and Gaussian smearing of 0.2 eV, extrapolated to none. r²SCAN+rVV10 relaxed the slabs at a cutoff of 570 eV with a shifted 2×2 mesh, and their energies are single points with a Γ-centred 3×3 mesh. rev-vdW-DF2 and vdW-DF2 each relaxed the lowest structure and its references again, with no search of its own (so a looser form may be lower in it) and with the slab scaled to its own lattice, at 510 eV (570 for vdW-DF2). The free adsorbate is in a box, at Γ with 0.01 eV of smearing. The DFT code's cutoffs are the middle of a smooth edge, and its single points have its search for lower electronic states. The slab's runs have no spin, and that with the adsorbate was tested for a magnetic state.", "slab": "The slab was cut from the bulk crystal, with 4 atomic layers. The lowest 2 are held at the bulk's places. The best arrangements from annealing with the learned potential PET-MAD-S were at most 0.01 eV lower in DFT. Its cell has 64 W and 32 N, and one adsorbate on one side, which is 0.68 per nm².", "search": "The learned potential PET-MAD with D3 and another learned potential proposed poses from 208 starts and 48 further moves. DFT took a few steps in 5 trials, and went on to relax 2. The search was for the whole molecule, and didn't look for its reactions, whose products may lie much lower. Starts were put in contact, so a barrier may lie between the gas and a structure here.", "known_errors": "Against 5 measured energies of small molecules on RuO₂, IrO₂ and TiN, r²SCAN+rVV10 failed our check. It missed them by 0.47 eV on average (41% of their mean), mostly binding too strongly. The other methods' errors in the energies were 31% in rev-vdW-DF2, 17% in vdW-DF2 and 36% in RPBE. None of those adsorbates had Cl or Ti. Against the RPA on its own structures, on Cu, Ru, Mo and TiN, r²SCAN+rVV10 bound molecules more strongly by 0.42 eV on average (44%, in 38 cases), and atoms and radicals by 0.45 eV (12%, in 17). rev-vdW-DF2 did so by 21% and 13%. In 70 random cases, two searches that were at least as thorough as this one differed by over 0.05 eV in five (by up to 1.2 eV, or about 50%), and in a sixth only one of them found a minimum with the molecule whole. So a lower structure is missed in a few per cent or more. In 25 cases, 1.3 to 2 times the area moved the energy by 0.02 eV on average (1%), and 0.19 at most. On ten metallic faces two more held layers moved CO's and O's energies by 0.06 eV on average (2%), and by 0.13 at most.", "notes": ["This ordered crystal is a model of the cubic phase, whose N atoms are disordered.", "The energies here count from a higher, metastable form."], "adsorption_energy_eV": {"r²SCAN+rVV10": -5.45, "rev-vdW-DF2": -4.8, "vdW-DF2": -3.77}, "agreement": "The 3 functionals agree on the sign. They span 1.68 eV, or 31% of r²SCAN+rVV10's value.", "log10_of_the_desorption_rate_per_s": {"about": "Only an estimate, which takes the binding energy for the barrier. Its prefactor of 1e16 per second is assumed, and could be off by two or three powers of ten. Each 0.1 eV of error in the energy is about another, and r²SCAN+rVV10 mostly binds too strongly, so the true rate is probably higher, and may lie outside the range. A reaction may come first.", "150 °C": {"r²SCAN+rVV10": -49, "range_over_the_functionals": [-49, -29]}, "300 °C": {"r²SCAN+rVV10": -32, "range_over_the_functionals": [-32, -17]}}, "in_r²SCAN+rVV10": {"geometry": {"about": "A bond here is a distance within 0.4 Å of the sum of two covalent radii, or 0.3 Å with H.", "binding": "Its Ti is bonded to 4 W of the surface; 4 of its Cl are each bonded to 1 W of the surface.", "bonds_to_the_surface": {"adsorbate Ti (which had bonds to 4 Cl) to surface W (which had 3 N among its neighbours)": {"ang": [2.81, 2.81], "bond_index_ICOBI": [0.47, 0.47]}, "adsorbate Ti (which had bonds to 4 Cl) to surface W (which had 2 N among its neighbours)": {"ang": [2.92, 2.92], "bond_index_ICOBI": [0.36, 0.36]}, "adsorbate Cl (which had bonds to 1 Ti) to surface W (which had 3 N among its neighbours)": {"ang": [2.46, 2.46], "bond_index_ICOBI": [0.46, 0.46]}, "adsorbate Cl (which had bonds to 1 Ti) to surface W (which had 2 N among its neighbours)": {"ang": [2.47, 2.47], "bond_index_ICOBI": [0.42, 0.42]}}, "height_of_its_lowest_Ti_over_the_outermost_N_and_W_ang": 1.82, "its_most_changed_bonds_free_and_adsorbed_ang": {"Ti–Cl": [[2.172, 2.423], [2.172, 2.423], [2.172, 2.399], [2.172, 2.399]]}, "largest_move_in_the_slab_but_for_H_ang": {"N": 0.15}, "shortest_distance_to_its_periodic_images_ang": 8.77}, "parts_of_the_energy_eV": {"straining_the_slab": 0.5, "straining_the_adsorbate": 3.37, "joining_the_two_in_those_shapes": -9.32}, "rVV10's_term_within_the_whole_eV": -0.78, "bader_charges_e": {"net_on_the_adsorbate's_atoms": -1.01, "at_its_closest_bonds_before_and_after": {"adsorbate Ti (which had bonds to 4 Cl)": [2.03, 1.56], "surface W (which had 3 N among its neighbours)": [1.0, 1.03], "adsorbate Cl (which had bonds to 1 Ti)": [-0.51, -0.65], "surface W (which had 2 N among its neighbours)": [0.65, 0.8]}}, "dipole_of_the_free_adsorbate_debye": 0.0, "work_function_clean_and_covered_eV": [3.88, 4.07], "d_band_centre_of_the_clean_site_from_the_fermi_level_eV": {"W": -0.34}, "vibrations": {"about": "Harmonic and unscaled. The slab is fixed but for atoms bonded to the adsorbate (unless 6.5 or more times as heavy as their partner), so some modes are partly the slab's. The zero-point change is with all of it fixed. The adsorbed list has only modes with over 12% of their kinetic energy on the adsorbate. Modes against the surface are rough, and those under 100 cm⁻¹ aren't listed.", "free_per_cm": [505, 502, 502, 384, 133, 133, 133, 113, 113], "adsorbed_per_cm": [340, 332, 301, 269, 246, 242, 233, 210, 186, 177, 173, 166, 164, 164, 144, 137, 131, 123, 112, 111, 110], "change_of_zero_point_energy_on_adsorption_eV": 0.03}, "other_relaxed_structures": [{"binding": "Its Ti is bonded to 1 W of the surface; 4 of its Cl are each bonded to 1 W of the surface.", "closest_bonds": ["adsorbate Ti (which had bonds to 4 Cl) to surface W (which had 2 N among its neighbours), 2.40 Å", "adsorbate Cl (which had bonds to 1 Ti) to surface W (which had 3 N among its neighbours), 2.50 Å"], "energy_from_the_same_zero_eV": -4.93}], "structure": {"about": "In Å, from the slab's nearest atom, with z along the outward normal.", "cell_ang": [[12.103, 0.0, 0.0], [0.0, 12.103, 0.0], [0.0, 0.0, 27.0]], "adsorbate": ["Ti -1.48 1.46 1.89", "Cl 0.19 -0.21 2.45", "Cl -3.14 -0.21 2.36", "Cl 0.18 3.12 2.37", "Cl -3.14 3.12 2.45"], "nearest_atoms_of_the_slab": ["W 0.00 0.00 0.00", "W -2.94 2.93 0.00", "W -2.99 -0.06 -0.09", "W 0.04 2.98 -0.09", "N -1.48 4.57 0.10", "N 1.64 1.46 0.11", "N -1.47 -1.65 0.09", "N -4.58 1.46 0.10", "W -1.48 1.46 -1.79", "W -3.03 -3.17 -0.07", "W -6.10 -0.10 -0.07", "W 0.08 6.09 -0.07", "W 3.15 3.01 -0.07"]}}, "as_the_other_functionals_relaxed_it": {"rev-vdW-DF2": {"lattice_longer_by_percent": 0.4, "bond_from_its_Ti_to_W_ang": 2.83}, "vdW-DF2": {"lattice_longer_by_percent": 2.9, "bond_from_its_Ti_to_W_ang": 2.9, "note": "Relaxed again without the adsorbate, its slab ended 0.08 eV below its first form in this functional, and its energies count from that lower one."}}, "orbital_levels_from_the_vacuum_eV": {"about": "An empty level within 1.2 eV of the vacuum is left out.", "r²SCAN+rVV10": {"free_adsorbate": {"highest_filled": -8.6, "lowest_empty": -4.53}}}, "runs_below": "They are those on the slab with its adsorbate, and any that ran out of memory. The references' had like inputs, and are left out with their warnings. The first steps were stopped after six on purpose, which the DFT code can call a failure.", "run_times": ["relaxations with a learned potential, and not DFT (101 atoms): 43 s on one shared H100.", "search for poses with the learned potential PET-MAD-S 1.6.0 and D3 (101 atoms): 635 s on 16 vCPUs (AMD EPYC).", "r²SCAN+rVV10 first steps from several poses in the DFT code, 2 runs (101 atoms): 458 to 903 s each on 8 vCPUs (AMD EPYC).", "r²SCAN+rVV10 forces at displaced structures, for vibrations, in the DFT code (101 atoms): 9,762 s on 8 vCPUs (Intel Xeon).", "r²SCAN+rVV10 single point (101 atoms): 1,964 s on 32 vCPUs (AMD EPYC).", "r²SCAN+rVV10 single point (101 atoms): 250 s on 16 vCPUs (AMD EPYC).", "rev-vdW-DF2 relaxation (101 atoms): 296 s on 8 vCPUs (AMD EPYC).", "rev-vdW-DF2 single point (101 atoms): 148 s on 16 vCPUs (AMD EPYC).", "vdW-DF2 relaxation (101 atoms): 828 s on 8 vCPUs (Intel Xeon).", "vdW-DF2 single point (101 atoms): 149 s on 16 vCPUs (Intel Xeon)."]}